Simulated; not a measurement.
{"formula": "CsK2BO3", "space_group": "Pmmn", "property": "refractive index and optical absorption", "method": {"name": "r²SCAN by independent particles, moved to HSE06's gap, without excitons, local fields, phonons or spin–orbit coupling", "program": "dft", "known_error": "In our tests on 54 crystals with direct gaps over 1.2 eV, it missed the refractive index measured below the gap by 3% on average, while Abbe numbers were about a quarter too high, and absorption near the edge was often only half the measured."}, "notes": ["The remaining notes are on the crystal's structure and ground state.", "The gap in r²SCAN is typically 20 to 30% too narrow, by our tests."], "values": {"refractive_index_at_long_wavelengths": 1.64, "electronic_permittivity": 2.69, "refractive_index_at_589_nm": 1.66, "refractive_index_at_589_nm_by_polarisation": {"along a": 1.67, "along b": 1.63, "along c": 1.68}, "birefringence_at_long_wavelengths": 0.042, "birefringence_at_589_nm": 0.046, "abbe_number": 47, "onset_of_direct_absorption_at_1_per_μm_eV": 5.39, "onset_above_band_gap_eV": 0.94, "onset_of_direct_absorption_at_10_per_μm_eV": 6.13, "direct_absorption_at_589_nm_per_μm": 0, "efficiency_of_an_ideal_solar_cell_0.5_μm_thick_by_direct_absorption_percent": 0.0}, "structure": {"origin_choice": 2, "cell": {"a": 6.128, "b": 6.764, "c": 6.175}, "sites": [["Cs", "2a", 0.25, 0.25, 0.0913], ["K", "4e", 0.25, 0.5198, 0.6276], ["B", "2b", 0.25, 0.75, 0.1955], ["O", "2b", 0.25, 0.75, 0.9713], ["O", "4f", 0.5541, 0.25, 0.6883]], "relaxed_in": "r²SCAN", "starting_structure": "a calculated one, made by putting other elements into a structure from the Materials Project or the Crystallography Open Database and relaxing it with the learned potential PET-OMat"}, "ground_state": {"method": "r²SCAN", "program": "dft", "energy_above_hull_meV_per_atom": 0, "magnetic_order": "none"}, "notes_on_the_results": {"notes": ["Every transition is moved up by 0.93 eV, which makes the least direct gap 4.57 eV, as in HSE06. The band gap in HSE06 is 4.45 eV, and without phonons nothing is absorbed between the two.", "The transition across r²SCAN's least direct gap, at Γ, is weak: its Kane energy 2|p|²/m is 0.02 eV, as a mean over polarisations (0.07 along a, 0.00 along b and 0.00 along c). That is summed over the 2 transitions within about 0.03 eV of the lowest. The first transition at that point whose mean Kane energy is 1 eV or more lies 1.21 eV higher.", "Direct absorption that is under 1 per μm, but can still matter in a thick piece, begins at the least direct gap of 4.57 eV.", "Some polarisation reaches 1 per μm at 5.33 eV, and at 6.03 eV all of them do, a spread of 0.69 eV. By axis, it is first reached at 5.33 eV along a, 6.03 eV along b and 5.46 eV along c.", "Up to 12 eV, the mean ε₂, smoothed by 0.1 eV, has peaks of 2.6 at 7.7 eV and 2.5 at 10.5 eV.", "The onsets share the error of HSE06's gap. In our tests on crystals other than halides to which it gave 4 to 6 eV, HSE06 missed 14 measured band gaps by 0.4 eV on average, nearly always too narrow, and 28 edges of absorption by as much, either way."]}, "run_times": {"this_property": ["HSE06 single point with band energies (14 atoms, 3×3×3 k-mesh, bands at 7 k-points): 21 s on 16 vCPUs (Intel Xeon).", "r²SCAN single point with independent-particle optics (14 atoms, 72 k-points, 36-point k-mesh for the optics, 99 bands, k·p interpolation between the k-points): 52 s on 4 vCPUs (Intel Xeon).", "r²SCAN single point with independent-particle optics (14 atoms, 72 k-points, 1 k-point for the optics, 28 empty bands): 19 s on 4 vCPUs (Intel Xeon).", "Together these used 10 vCPU-minutes."]}}